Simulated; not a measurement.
{"formula": "Ba2RhHfO6", "space_group": "Fm-3m", "property": "Bader charges", "method": {"name": "r²SCAN, with Bader's analysis of the density", "program": "our DFT code", "known_error": "In our tests on over 100 crystals, our DFT code's and VASP's mean charges of an element differed by 0.01 e in the median, and by about 0.3 e at most, in perchlorates, where our DFT code's match a calculation with all the electrons."}, "notes": ["A Bader charge is not an oxidation state: in a salt it's usually smaller, and in an alloy it also counts how the atoms share the space.", "Our own script averages the atoms' charges, and gives any maximum of the density on a bond between two like atoms of a non-metal or metalloid to those atoms.", "Electrons between the atoms, as in an electride, count as an atom's unless the density has a maximum there.", "The values leave out spin–orbit coupling.", "The remaining notes are on the crystal's structure and ground state.", "Without a U, r²SCAN can turn an insulating oxide or halide with moments into a metal.", "The magnetic orders were compared without spin–orbit coupling, which is strong on Rh, and can change which is lowest.", "r²SCAN can give a metal moments that are too large, or that the real one lacks, and can choose the wrong order."], "caution": "The crystal's structure or ground state is in some doubt; see the notes after the results.", "values": {"mean_charges_e": {"Ba": 1.58, "Rh": 1.64, "Hf": 2.63, "O": -1.24}, "mean_basin_volumes_Å3": {"Ba": 21.1, "Rh": 10.7, "Hf": 9.7, "O": 12.2}}, "structure": {"cell": {"a": 8.162}, "sites": [["Ba", "8c", 0.25, 0.25, 0.25], ["Rh", "4a", 0, 0, 0], ["Hf", "4b", 0.5, 0.5, 0.5], ["O", "24e", 0.2462, 0, 0]], "relaxed_in": "r²SCAN", "starting_structure": "a calculated one from the Alexandria database"}, "ground_state": {"method": "r²SCAN", "program": "our DFT code", "energy_above_hull_meV_per_atom": 12, "magnetic_order": "ferromagnetic"}, "notes_on_the_results": {"notes": ["The remaining notes are on the crystal's structure and ground state.", "The Rh ions lie on a symmetry axis and, by a rough count from the net moment, may have their d level partly filled. Uniform strains that split it led to no clearly lower state, but no run started from a Jahn–Teller distortion that alternates from ion to ion. So r²SCAN could have missed a gap that needs such a distortion, or an order of the orbitals or charges."]}, "run_times": {"this_property": ["Our DFT code, r²SCAN single point with Bader charges (10 atoms, 1,024 k-points, spin-polarised): 39 s on 4 vCPUs (AMD EPYC)."]}}